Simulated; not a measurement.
{"formula": "Nb4C2PS", "space_group": "P-6m2", "property": "relaxed structure and formation energy", "method": {"name": "r²SCAN", "program": "dft", "known_error": "On compounds other than oxides and halides in our tests, it missed measured formation enthalpies by 0.06 eV per atom and volumes by 1.6% on average. Its competing phases and elements may have used any of our builds. Put on one zero, their energies agreed within 0.13 meV per atom in nine of ten, but about one magnetic run in fifty ended in another state."}, "notes": ["A learned potential took the relaxation's first steps, and DFT finished it. No distortion of lower symmetry was looked for, except any that an order of spins or orbitals brings, so the crystal may be unstable against one.", "The hull is built from a list of measured and predicted phases of these elements, in the same method. Most of those were relaxed by a learned potential and then loosely by DFT, which in a few left the potential's cell as it was.", "In our tests the cohesive energies of 22 transition metals missed by 0.4 eV per atom on average, and a compound carries its elements' errors in proportion.", "The states at the Fermi level are averaged over about 0.1 eV.", "A label such as Nb1 counts that element's sites, in the structure's order.", "Our list of phases has no other structure of this formula, so none was compared."], "values": {"formation_energy_eV_per_atom": -0.911, "energy_above_hull_meV_per_atom": 30, "cohesive_energy_eV_per_atom": 6.82, "band_gap_eV": 0.0, "states_at_fermi_level_per_eV_per_atom": 0.37, "unenhanced_sommerfeld_coefficient_mJ_per_K2_per_mol_of_atoms": 0.87, "density_g_per_cm3": 6.93, "volume_Å3_per_atom": 13.74, "magnetic_order": "none", "dimensions_of_bonding": 3, "is_polar": false, "nearest_neighbours_Å": {"Nb–C": 2.2, "Nb–P": 2.58, "Nb–S": 2.63}, "neighbours": {"Nb1": "3 C at 2.20 Å, 3 S at 2.63 Å and 9 Nb (3 at 2.94 and 6 at 3.32 Å) [NbC₃S₃ octahedron, angles 78 to 98°]", "Nb2": "3 C at 2.24 Å, 3 P at 2.58 Å and 10 Nb (3 at 2.94, 6 at 3.32 and 1 at 3.46 Å) [NbC₃P₃ octahedron, angles 80 to 96°]", "C": "6 Nb (3 at 2.20 and 3 at 2.24 Å)", "P": "6 Nb at 2.58 Å", "S": "6 Nb at 2.63 Å"}, "lowest_mixture_of_other_formulas": [{"formula": "Nb6C5", "space_group": "P3_112", "share_of_atoms": 0.418, "formation_energy_eV_per_atom": -0.702, "structure_is_by_analogy": true}, {"formula": "Nb3CP2", "space_group": "P6_3/mmc", "share_of_atoms": 0.36, "formation_energy_eV_per_atom": -0.986, "structure_is_from": "our own calculations"}, {"formula": "Nb2S3", "space_group": "P6_322", "share_of_atoms": 0.208, "formation_energy_eV_per_atom": -1.341, "structure_is_from": "our own calculations"}, {"formula": "Nb7P4", "space_group": "C2/m", "share_of_atoms": 0.013, "formation_energy_eV_per_atom": -0.972, "structure_is_from": "the Materials Project"}], "energy_above_that_mixture_meV_per_atom": 30}, "structure": {"cell": {"a": 3.319, "c": 11.522}, "sites": [["Nb", "2g", 0, 0, 0.3437], ["Nb", "2h", "1/3", "2/3", 0.15], ["C", "2i", "2/3", "1/3", 0.2504], ["P", "1a", 0, 0, 0], ["S", "1d", "1/3", "2/3", 0.5]], "relaxed_in": "r²SCAN", "before_relaxation": {"source": "a calculated one from the Open Quantum Materials Database", "space_group": "P-6m2", "cell": {"a": 3.312, "c": 11.683}, "sites": [["Nb", "2g", 0, 0, 0.3448], ["Nb", "2h", "1/3", "2/3", 0.1493], ["C", "2i", "2/3", "1/3", 0.2498], ["P", "1a", 0, 0, 0], ["S", "1d", "1/3", "2/3", 0.5]]}}, "notes_on_the_results": {"notes": ["Through its 3 C and 3 S, Nb1 shares a face with 1 Nb, edges with 9 Nb, and corners with 9 Nb (Nb–C/S–Nb 137 to 178°). Through its 3 C and 3 P, Nb2 shares a face with 1 Nb, edges with 9 Nb, and corners with 9 Nb (Nb–C/P–Nb 136 to 178°).", "The formation energy is relative to bcc Nb, graphite, black P (measured enthalpies usually start from red P or else from white P, which lies higher) and orthorhombic S₈.", "No lower state came from starting with parallel or opposed spins."]}, "run_times": {"relaxation_and_ground_state": ["The learned potential PET-MAD, first guess at the structure, which DFT may not use (8 atoms): 12 s on 4 vCPUs (AMD EPYC).", "r²SCAN single point, 11 runs: from 7 s (8 atoms, 363 k-points, light settings) to 30 s (16 atoms, 242 k-points, spin-polarised, light settings) on 4 vCPUs (AMD EPYC), summing to 2.2 min.", "r²SCAN single point, 2 runs (16 atoms, spin-polarised, light settings): 12 s (162 k-points) and 18 s (288 k-points) on 16 vCPUs (AMD EPYC).", "r²SCAN relaxation (8 atoms, 484 k-points, 6 steps): 21 s on 4 vCPUs (AMD EPYC).", "r²SCAN single point with band energies (8 atoms, 576 k-points, bands at 184 k-points): 21 s on 4 vCPUs (AMD EPYC).", "Together these used 20 vCPU-minutes."]}}